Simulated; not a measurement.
{"formula": "MnInO3", "space_group": "P-1", "property": "band gap and magnetic moments under pressure", "method": {"name": "r²SCAN+U (U = 1.7 eV on Mn), from cells of slightly less and more volume with the shape and atoms relaxed, at 0 K", "program": "dft", "known_error": "In our tests of r²SCAN on nine mostly stiff crystals without moments, the gap's dE/d ln V was on average 1.0 eV from the measured one and its dE/dP 7 meV per GPa, though a soft crystal's error per GPa can be many times that, and those tests say nothing of a magnet's slopes."}, "notes": ["The remaining notes are on the crystal's structure and ground state.", "Another structure of this formula, one from the Materials Project in space group P6_3cm, lies 55 meV per atom below the crystal.", "In our tests on oxides, the gap in r²SCAN with a U missed measured ones by 0.5 eV on average, and was about as often too wide as too narrow.", "r²SCAN+U can choose the wrong magnetic order, or give one to a crystal that really has none."], "values": {"gap_slope_with_pressure_meV_per_GPa": -11.7, "gap_slope_with_log_volume_eV": 1.87, "least_direct_gap_slope_with_log_volume_eV": 1.45, "log_moment_slope_with_log_volume": 0.26, "hydrostatic_bulk_modulus_GPa": 160}, "structure": {"cell": {"a": 5.153, "b": 5.301, "c": 5.519, "alpha": 62.06, "beta": 89.14, "gamma": 63.72}, "sites": [["Mn", "2i", 0.1483, 0.2001, 0.4549], ["In", "2i", 0.3575, 0.7776, 0.0812], ["O", "2i", 0.0439, 0.012, 0.2672], ["O", "2i", 0.2443, 0.292, 0.7319], ["O", "2i", 0.4147, 0.3089, 0.2419]], "relaxed_in": "r²SCAN+U (U = 1.7 eV on Mn)", "starting_structure": "a calculated one from the Alexandria database"}, "ground_state": {"method": "r²SCAN+U", "program": "dft", "energy_above_hull_meV_per_atom": 55, "band_gap_eV": 1.71, "magnetic_order": "antiferromagnetic"}, "notes_on_the_results": {"notes": ["With 2% less and more volume (steps of 0.02 in ln V), and the shape and atoms relaxed, in the same magnetic order, the pressure changes by +3.38 and −3.01 GPa, which is a bulk modulus of 160 GPa. Each 1% of volume changes a by 0.23%, b by 0.27% and c by 0.28%, and the angles too.", "The r²SCAN+U gap changes by −36 meV when squeezed and by +39 meV when stretched, so dE/d ln V is 1.87 eV and dE/dP is −11.7 meV per GPa.", "The least direct gap changes by −28 meV when squeezed and by +30 meV when stretched, so its dE/d ln V is 1.45 eV and its dE/dP is −9.1 meV per GPa.", "The integral of the spin density's size, which is 0.83 μB per atom, changes by −0.52% when squeezed and by +0.52% when stretched, so d ln m/d ln V is 0.26."]}, "run_times": {"this_property": ["r²SCAN+U relaxation in a fixed cell, 9 runs (10 atoms, 7×7×7 k-mesh, spin-polarised): from 48 s (1 step) to 2.3 min (5 steps) on 16 vCPUs (Intel Xeon), summing to 14 min.", "r²SCAN+U single point with band energies, 3 runs (10 atoms, 7×7×7 k-mesh, bands at 125 k-points, spin-polarised): 19 to 30 s each on 16 vCPUs, summing to 75 s.", "Together these used 4.0 vCPU-hours."]}}